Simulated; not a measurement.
{"film": "Mo", "face": "Mo(321)", "precursor": "Mo(N(CH3)2)4", "co_reactants": ["SiH4"], "about": "A calculated cycle of thermal atomic layer deposition (ALD), in growth on one face of the film itself, so it says nothing of nucleation on another material. Its values are calculated, and use a measurement only where they say so. The precursor and the process may never have been tried, and volatility wasn't calculated. * marks an adsorbed species, (g) a gas and (s) a solid. Formulas show which atoms are joined, and no multiple bonds.", "caveat": "In rev-vdW-DF2's tests of this slab with Cl, CO and an adatom, a finer k-mesh than the energies' moved an energy of adsorption by up to 0.02 eV (0.9%), a wider cell (where the site was the same) by 0.010 eV (0.5%), and more held layers by 0.007 eV (0.4%), where the percentages are of those energies' mean size.", "series": ["Thermal ALD on Mo(321) with SiH4, in which the metal's precursor changes", "Thermal ALD on Mo(321) from Mo(N(CH3)2)4, in which the co-reactant changes", "Thermal ALD from Mo(N(CH3)2)4 and SiH4, in which the film or its face changes"], "conditions": "Mo(N(CH3)2)4 at 10 Pa for 2 s, then SiH4 at 100 Pa for 10 s, each followed by 5 s in vacuum.", "method": {"slab": "The slab was cut from the crystal at rev-vdW-DF2's lattice (a = 3.149 Å), and is 8.2 Å thick, with its lowest 45% of atoms held. It has narrow (110) terraces, between close-packed steps.", "dft": "Plane-wave PAW DFT in our DFT code. Each adsorbed fragment and each step was calculated alone on a slab about 11 to 14 Å wide. Learned potentials proposed poses and paths, and rev-vdW-DF2 gave the structures and the adsorbates' harmonic vibrations. r²SCAN+rVV10, optB88-vdW and RPBE are single points on those. optB88-vdW is close kin to rev-vdW-DF2, so their agreement shows little. RPBE has no dispersion, and can leave a molecule unbound on those structures, which acts as a false barrier to its landing, so its kinetics means little for bulky precursors.", "network": "The steps were listed by rule: the loss of each ligand, the scissions of small fragments, chosen transfers of H and of ligands, and the ways to volatile products. A step outside that list may be faster. A metal complex or silane that any of our cycles doses is taken only in the pose in which it lands, even where a step makes it on the face. Some have a form that is lower by 0.2 to about 2 eV, so such a step can be far too slow. A larger ligand breaks down only by the one or two routes that a rough search with the learned potential PET-MAD found easiest, and takes H in one order. That choice matters: for one Ru precursor, adding other cycles' carbon fragments cut the growth 7 to 600 times, and the precursor's own deposition thousands of times.", "rates": "Harmonic transition-state theory, on the adsorbates' own modes less a saddle's lowest, with those under 50 cm⁻¹ raised to that, and ideal gases with their full entropy. There's no tunnelling, and equivalent paths count once. Diffusion and a molecule's landing in its adsorbed state are assumed to have no barrier. An atom joins or leaves a solid, with no barrier, as a bare adatom. On a flat face a lone one usually lies well above the solid, so the last ligand may leave more easily at a real step or island. A metal atom can also do so with one of the face's O, as at a kink, and in a further run with one halogen. Either can give etching, which may or may not be real. Where DFT's layers of a compound film's own elements, or of Al or Zn, gather into islands, atoms also pass straight between those and the solids, which can speed etching as well as growth, though a step's values are a lone adatom's. Other atoms first have to leave theirs.", "simulation": "Our own mean-field rate equations, with 15 sites a nm² and nothing fitted to measurements, ran from the clean face for up to 100 cycles. Residues can go on building up for thousands, so even a growth that isn't marked as still changing may later fall, or stop. By-products never return, one with a metal, Si or B but no C or H leaves no faster than its vapour pressure in that functional allows (where it isn't also a reactant, and the calculated solids and 100 Pa of O2 can make it up; RPBE's is often many powers of ten above the others', and can give false etching), and the face keeps its structure. In a cycle, residues stay on top and block the face, and a solid that their chemical potentials favour is only noted. The precursor was also run by itself, on the steps that all its cycles on this face share, and once more with its metal's carbides, nitrides, oxides and phosphides free to grow and one atomic layer of the film within reach. Any carbon of its own can also become graphite, with no barrier, in a third such run, and in no other. In those three its own O, and its N except on a nitride, are crowded as its other fragments are. No other solid has a surface of its own, so the model can miss the growth of an oxide that ends a real window. The cycles ended sooner only where they repeated exactly, or were very slow to integrate. Any others are marked as still changing if their deposit varied by over 5% plus 0.005 atoms a nm² in the last 30, unless they swing. A swing's mean can depend on the time steps. Si or B that nothing takes up stays adsorbed, so its dose limits itself by assumption. Bare foreign adatoms that are under 1e-20 a site name no solid, unless the face also holds islands of them, or bare carbon chains.", "crowding": "A fragment's binding weakens as in DFT's layers of it, or of one with the same two or more atoms other than H, and steeply beyond the densest, which a small cell can make too sharp for a large ligand. Any other, and NH3, is raised by the layer's spreading pressure times its van der Waals footprint, and if it's volatile by at most its binding. Any attraction in DFT's layers is left out, unless single atoms gather into islands. A gas with a calculated vapour pressure counts as volatile above 1e-4 Pa, a sharp switch that can itself start or stop the growth. Only this cycle's own layers lend their curves, so another cycle on this face may crowd the same fragment differently. A molecule that may lie on top of the layer takes almost no room, so one that evaporates slowly can pile up past a layer. A metal complex's saddle is raised as its reactants are, and any other by the mean of its two sides. There are no hydrogen bonds between unlike species, so NH3 and H2O are hindered too much. In 5678 of our rev-vdW-DF2 calculations of a fragment or a saddle in a layer of another, made after this rule was chosen, the mean rise was 0.52 eV, and 0.80 eV by this rule, whose mean error was 0.50 eV (77% of the rises' mean size). 40% of those layers were of O, CO, Cl or F, and 75% on pure metals. A full layer can jam, since a step's products need their whole size in it, which can give a false lack of growth. Growth can be very sensitive to those sizes: making one residue 7% smaller cut one cycle's a hundredfold, and giving fragments that differ only in H their own sizes, in place of one, moved some onsets by over 200 K, in several functionals alike. The model also assumes that H crowds only H, that bare metal atoms crowd only each other, that a co-reactant's own O, N, halogen, Si, B, Al or Zn species crowd only each other (but for O beside a halide or oxide precursor), and that all the rest crowd each other. In DFT's layers those groups do crowd each other. The assumption stands in for a real layer's defects and for reactions on top of it, so the groups' amounts can add up to more than a real face holds. One further run has a single group. Where a layer was calculated in two cells, and its lone fragment binds more strongly in the wider one than in the narrower, that gain is left out, as is any smaller repulsion."}, "checks_against_measurements": ["This model missed our pass mark against published processes (70% of each outcome right, and temperatures within 50 K, better than guessing their median and 75% in order). So did an earlier version, whose cases guided its changes. It ran at its own doses, on flat faces, and is fitted to no case, but wasn't built blind to any. Growth counted, self-limited or not, at any temperature that the paper tried, unless one foreign solid stayed favoured. The figures are rev-vdW-DF2's. Its new cases are too few for a pass. Of 6 processes that grew the metal, it grew it in 3, but all of those are just old cases with one more dose. In 6 that grew an oxide or a nitride, it grew no metal, but nothing else either. For 7 precursors, its temperatures of decomposition were a mean 219 K from the published ones (42% of the absolute temperature; +162 K with its sign), or 120 K (23%; +40 K) if their carbon can become graphite, against 85 K for guessing their median. Many of the published ones are only upper bounds, and one is disputed. On the old cases, which are no test of the changes, it grew the metal in 19 of the 24 that did (RPBE in 4, and rev-vdW-DF2 in 2 if every adsorbate crowds every other), and wrongly in 3 of the 11 that didn't. It was off by 78 K (16%; +58 K) in 18 lowest reported temperatures of growth, against 47 K for guessing, and by 267 K (50%; +255 K) in 8 of decomposition, or 126 K (24%; +37 K) with graphite, against 86 K. Temperatures outside 50 to 650 °C count as those ends, and without graphite 9 of the 15 precursors didn't decompose below 650 °C. Most of the processes that grew the metal burn the ligands of Ru, Rh or Ir, and none confirms the model's growth from a chloride, or of a silicide or an aluminide.", "Against the tabulated enthalpies of 26 whole reactions of 12 precursors (halides, carbonyls and RuO₄), for each molecule of precursor, the mean absolute error was 1.57 eV (47% of the mean size) in rev-vdW-DF2, 1.59 (47%) in r²SCAN+rVV10, 1.94 (57%) in optB88-vdW and 1.76 (52%) in RPBE. Every one was too far uphill in every method, so the methods' spread doesn't show this error. VASP repeated three of them in all but RPBE, and was a further 0.05 to 0.36 eV uphill (2% to 13% of the error). In rev-vdW-DF2, 93 differences between them of over 0.3 eV (5.1 on average) were 15% off, and 95% had the right sign. So rev-vdW-DF2 missed our pass mark (0.5 eV and 15%). For 3 that burn two precursors' ligands, the mean absolute error was 5.53 eV (8.9% of the mean size) in rev-vdW-DF2, 4.46 (7.1%) in r²SCAN+rVV10, 5.67 (9.1%) in optB88-vdW and 4.88 (7.8%) in RPBE. So rev-vdW-DF2 missed our pass mark (the same).", "Against 15 barriers of small molecules on Ru, Rh, Ir and NiAl, derived from measurements (three are those of functionals that match molecular beams, one of them RPBE), the mean absolute error was 0.41 eV (46% of the mean size) in rev-vdW-DF2, 0.50 (55%) in r²SCAN+rVV10, 0.35 (39%) in optB88-vdW and 0.16 (18%) in RPBE. On average rev-vdW-DF2 put the 7 from the gas 0.56 eV (77%) too low, the 5 splittings on the surface 0.29 eV (31%) too low and the 3 recombinations 0.28 eV (22%) too high. In rev-vdW-DF2, 29 differences between them of over 0.2 eV (0.87 on average) were 58% off, and 86% had the right sign. So rev-vdW-DF2 missed our pass mark (0.2 eV and 25%, with differences under 50% off and 85% right in sign). RPBE met it. Trends between faces are barely tested. No measured case had a halogen, a precursor or a large ligand, or was on Mo or a silicide.", "Against 9 binding energies of H, O and small molecules on Ru, Rh and Ir, derived from measurements, the mean absolute error was 0.33 eV (29% of the mean size) in rev-vdW-DF2, 0.49 (43%) in r²SCAN+rVV10, 0.33 (29%) in optB88-vdW and 0.29 (25%) in RPBE. In rev-vdW-DF2, all of them were too strong. RPBE's error is mostly that of NH₃ and two alkanes, which it binds too weakly or not at all. In rev-vdW-DF2, 7 differences between them of over 0.2 eV (0.61 on average) were 25% off, and 100% had the right sign. So rev-vdW-DF2 missed our pass mark (0.2 eV and 25%, with differences under 50% off and 85% right in sign). Trends between faces are barely tested. No measured case had a halogen, a precursor or a large ligand, or was on Mo or a compound."], "this_network": {"fragments": 56, "steps": {"with a saddle": 86, "with no saddle on their lowest proposed path": 1, "with an estimated top": 2}, "layers": 15}, "how_steps_are_given": "Each functional's list is the reaction energy and the barrier (electronic, in eV), and log10 of the rate constant per second at 200, 300 and 400 °C. All are for the bare face, and count from reactants that lie apart, so crowding changes them. A rate is the constant times each reactant's coverage, and a landing's is for one site at its dose's pressure. The bonds and the prefactor are rev-vdW-DF2's, and the prefactor goes with the electronic barrier at 300 °C. The lists of fastest steps rank only scissions, chosen transfers and desorption, and not additions or most other reverse steps, which may be faster.", "cycle": {"simulation": "rev-vdW-DF2's at 400 °C", "outcome": "no growth of Mo, with solid MoSi2 favoured", "route": "A closed route for one unit of film, which doesn't run at any useful rate. It's pieced together from the commonest steps in any of that simulation's cycles, with a preference for taking up a co-reactant and for ordinary by-products.", "net": {"reaction": "Mo(N(CH3)2)4(g) + 8/3 SiH4(g) → Mo(s) + 8/3 SiH3N(CH3)2(g) + 2/3 N2(g) + 8/3 CH4(g)", "electronic energy, and free energy at 200, 300 and 400 °C with each gas at 1 bar, in eV": {"rev-vdW-DF2": [-3.76, -5.43, -5.79, -6.15], "r²SCAN+rVV10": [-3.97, -5.64, -6.0, -6.36], "optB88-vdW": [-3.59, -5.27, -5.63, -5.99], "RPBE": [-4.18, -5.85, -6.22, -6.57]}, "agreement": "The functionals agree on the sign at 300 °C, where they differ by up to 0.59 eV, or 10% of its mean size.", "by_other_methods": {"about": "Enthalpy at 298 K, partly from measurement. The gases and the solid's free atoms are in each method, in Gaussians, with rev-vdW-DF2's vibrations. The atoms condense by their elements' measured enthalpies of sublimation (CRC Handbook, 2000), and a compound forms from its elements in rev-vdW-DF2. It has no spin–orbit coupling, whose lowering of a heavy atom would put deposition further downhill. No rate or simulation uses it. Against the tabulated enthalpies of 12 reductions of gaseous halides and oxides by H₂, the mean absolute error was 0.46 eV (20% of the mean size) in ωB97M-V, 0.55 (23%) in ωB97M(2) and 0.35 (15%) in CCSD(T). So ωB97M-V missed our pass mark (0.5 eV and 15%). On the 26 reactions by which the slabs' methods were checked, the mean absolute error was 0.72 eV (21% of the mean size) in ωB97M-V, 0.85 (25%) in ωB97M(2) and 0.32 (9.4%) in CCSD(T). On the 3 that burn ligands, the mean absolute error was 1.68 eV (2.7% of the mean size) in ωB97M-V, 1.68 (2.7%) in ωB97M(2) and 0.32 (2.1%) in CCSD(T) (on the 1 that gave a value). No scored case had Rh or Ir.", "enthalpy_at_25_°C_eV": {"CCSD(T)": -4.87, "ωB97M-V": -5.08, "ωB97M(2)": -4.71}}}, "doses": [{"dose": "Mo(N(CH3)2)4", "sum": "Mo(N(CH3)2)4(g) → 1/3 Mo(s) + 2/3 Mo(N(CH3)2)4* + 2/3 N2(g) + 2 CH4(g) + 1/3 C2*", "steps": [{"step": "Mo(N(CH3)2)4(g) → Mo(N(CH3)2)4*", "rev-vdW-DF2": [-4.31, 0.0, 3.7, 3.6, 3.6], "r²SCAN+rVV10": [-4.8, 0.0, 3.7, 3.6, 3.6], "optB88-vdW": [-4.26, 0.0, 3.7, 3.6, 3.6], "RPBE": [-0.95, 0.0, 3.7, 2.9, 1.7]}, {"step": "Mo(N(CH3)2)4* → Mo(N(CH3)2)3* + N(CH3)2*", "times": "1/3", "note": "Its lowest proposed path had no saddle. Any further barrier is the height of a pose on that path over the lowest one.", "rev-vdW-DF2": [-2.25, 0.08, 11.8, 12.0, 12.0], "r²SCAN+rVV10": [-2.41, 0.04, 12.2, 12.3, 12.3], "optB88-vdW": [-2.2, 0.1, 11.6, 11.8, 11.9], "RPBE": [-2.38, 0.15, 11.1, 11.4, 11.5], "log10_prefactor": 12.7}, {"step": "Mo(N(CH3)2)3* → Mo(N(CH3)2)2* + N(CH3)2*", "times": "1/3", "rev-vdW-DF2": [-1.23, 0.03, 12.6, 12.7, 12.7], "r²SCAN+rVV10": [-1.22, 0.02, 12.6, 12.7, 12.7], "optB88-vdW": [-1.25, 0.02, 12.7, 12.7, 12.7], "RPBE": [-1.6, 0.0, 13.0, 13.1, 13.1], "bonds_at_the_saddle": "Mo–N 2.71 Å", "log10_prefactor": 12.9}, {"step": "Mo(N(CH3)2)2* → Mo(N(CH3)2)* + N(CH3)2*", "times": "1/3", "rev-vdW-DF2": [-0.42, 0.38, 8.5, 9.2, 9.7], "r²SCAN+rVV10": [-0.48, 0.39, 8.4, 9.2, 9.7], "optB88-vdW": [-0.43, 0.37, 8.6, 9.3, 9.8], "RPBE": [-0.8, 0.37, 8.6, 9.3, 9.8], "bonds_at_the_saddle": "Mo–N 2.56 Å", "log10_prefactor": 12.6}, {"step": "Mo(N(CH3)2)* → Mo* + N(CH3)2*", "times": "1/3", "rev-vdW-DF2": [-0.37, 0.35, 9.1, 9.7, 10.2], "r²SCAN+rVV10": [-0.36, 0.35, 9.0, 9.7, 10.1], "optB88-vdW": [-0.38, 0.35, 9.0, 9.7, 10.2], "RPBE": [-0.37, 0.43, 8.3, 9.0, 9.6], "bonds_at_the_saddle": "Mo–N 2.53 Å", "log10_prefactor": 12.8}, {"step": "N(CH3)2* → CH3NCH2* + H*", "times": "4/3", "rev-vdW-DF2": [-0.34, 0.49, 8.8, 9.5, 10.0], "r²SCAN+rVV10": [-0.45, 0.48, 9.0, 9.6, 10.1], "optB88-vdW": [-0.24, 0.56, 8.0, 8.9, 9.5], "RPBE": [-0.16, 0.57, 7.9, 8.8, 9.4], "bonds_at_the_saddle": "C–H 1.56 Å", "log10_prefactor": 13.8}, {"step": "CH3NCH2* → CH3NCH* + H*", "times": "4/3", "rev-vdW-DF2": [-0.47, 0.46, 9.3, 10.0, 10.5], "r²SCAN+rVV10": [-0.57, 0.52, 8.7, 9.5, 10.1], "optB88-vdW": [-0.45, 0.49, 9.1, 9.8, 10.3], "RPBE": [-0.41, 0.46, 9.4, 10.1, 10.6], "bonds_at_the_saddle": "C–H 1.51 Å", "log10_prefactor": 14.1}, {"step": "CH3NCH* → CH3NC* + H*", "times": "4/3", "rev-vdW-DF2": [-0.43, 0.51, 9.2, 9.9, 10.5], "r²SCAN+rVV10": [-0.47, 0.58, 8.6, 9.4, 10.0], "optB88-vdW": [-0.44, 0.56, 8.7, 9.5, 10.1], "RPBE": [-0.43, 0.58, 8.5, 9.3, 10.0], "bonds_at_the_saddle": "C–H 1.48 Å", "log10_prefactor": 14.4}, {"step": "CH3NC* → CH3N* + C*", "times": "4/3", "rev-vdW-DF2": [-0.62, 0.8, 4.9, 6.3, 7.3], "r²SCAN+rVV10": [-0.72, 0.84, 4.5, 6.0, 7.1], "optB88-vdW": [-0.63, 0.8, 4.9, 6.3, 7.3], "RPBE": [-0.6, 0.84, 4.5, 6.0, 7.1], "bonds_at_the_saddle": "C–N 1.98 Å", "log10_prefactor": 13.4}, {"step": "CH3N* → CH2N* + H*", "times": "4/3", "rev-vdW-DF2": [-0.59, 0.46, 8.6, 9.2, 9.7], "r²SCAN+rVV10": [-0.7, 0.48, 8.4, 9.1, 9.5], "optB88-vdW": [-0.48, 0.54, 7.8, 8.5, 9.1], "RPBE": [-0.28, 0.62, 6.9, 7.8, 8.4], "bonds_at_the_saddle": "C–H 1.59 Å", "log10_prefactor": 13.3}, {"step": "CH2N* → CH2* + N*", "times": "4/3", "rev-vdW-DF2": [-0.16, 0.66, 6.9, 8.0, 8.8], "r²SCAN+rVV10": [-0.28, 0.71, 6.3, 7.6, 8.5], "optB88-vdW": [-0.2, 0.66, 6.8, 8.0, 8.8], "RPBE": [-0.35, 0.68, 6.7, 7.9, 8.7], "bonds_at_the_saddle": "C–N 1.99 Å", "log10_prefactor": 13.8}, {"step": "C* + H* → CH*", "times": "2/3", "rev-vdW-DF2": [0.18, 0.94, 3.4, 5.2, 6.4], "r²SCAN+rVV10": [0.26, 1.04, 2.5, 4.4, 5.7], "optB88-vdW": [0.19, 0.99, 3.0, 4.8, 6.1], "RPBE": [0.2, 0.96, 3.2, 5.0, 6.2], "bonds_at_the_saddle": "C–H 1.55 Å", "log10_prefactor": 13.5}, {"step": "CH* + H* → CH2*", "times": "2/3", "rev-vdW-DF2": [0.69, 1.02, 2.3, 4.2, 5.5], "r²SCAN+rVV10": [0.7, 1.11, 1.3, 3.4, 4.8], "optB88-vdW": [0.67, 1.08, 1.6, 3.6, 5.0], "RPBE": [0.59, 1.07, 1.8, 3.8, 5.1], "bonds_at_the_saddle": "C–H 1.46 Å", "log10_prefactor": 13.1}, {"step": "CH2* + H* → CH3*", "times": "2", "rev-vdW-DF2": [0.08, 0.79, 4.4, 5.8, 6.9], "r²SCAN+rVV10": [0.16, 0.91, 3.1, 4.8, 6.0], "optB88-vdW": [0.02, 0.84, 3.8, 5.3, 6.5], "RPBE": [-0.04, 0.9, 3.2, 4.8, 6.0], "bonds_at_the_saddle": "C–H 1.53 Å", "log10_prefactor": 12.7}, {"step": "CH3* + H* → CH4*", "times": "2", "rev-vdW-DF2": [0.89, 1.42, -2.2, 0.5, 2.3], "r²SCAN+rVV10": [1.04, 1.53, -3.4, -0.5, 1.5], "optB88-vdW": [0.86, 1.47, -2.8, 0.0, 1.9], "RPBE": [0.77, 1.44, -2.4, 0.3, 2.2], "bonds_at_the_saddle": "C–H 1.43 Å", "log10_prefactor": 12.9}, {"step": "CH4* → CH4(g)", "times": "2", "rev-vdW-DF2": [0.23, 0.23, 11.7, 12.0, 12.2], "r²SCAN+rVV10": [0.34, 0.34, 10.6, 11.1, 11.4], "optB88-vdW": [0.25, 0.25, 11.6, 11.9, 12.1], "RPBE": [-0.11, 0.0, 13.0, 13.1, 13.1], "log10_prefactor": 14.1}, {"step": "2 C* → C2*", "times": "1/3", "rev-vdW-DF2": [-0.3, 1.32, -0.6, 1.9, 3.6], "r²SCAN+rVV10": [-0.34, 1.4, -1.5, 1.1, 3.0], "optB88-vdW": [-0.32, 1.34, -0.8, 1.7, 3.5], "RPBE": [-0.36, 1.28, -0.1, 2.2, 3.9], "bonds_at_the_saddle": "C–C 1.97 Å", "log10_prefactor": 13.5}, {"step": "2 N* → N2*", "times": "2/3", "rev-vdW-DF2": [1.49, 1.7, -5.1, -2.0, 0.3], "r²SCAN+rVV10": [1.68, 1.91, -7.3, -3.8, -1.3], "optB88-vdW": [1.53, 1.74, -5.5, -2.3, 0.0], "RPBE": [1.61, 1.84, -6.6, -3.2, -0.8], "bonds_at_the_saddle": "N–N 1.72 Å", "log10_prefactor": 13.0}, {"step": "N2* → N2(g)", "times": "2/3", "rev-vdW-DF2": [1.91, 1.91, -3.3, 0.2, 2.6], "r²SCAN+rVV10": [2.03, 2.03, -4.6, -0.9, 1.7], "optB88-vdW": [1.79, 1.79, -2.1, 1.2, 3.5], "RPBE": [0.99, 0.99, 6.4, 8.2, 9.5], "log10_prefactor": 17.0}, {"step": "Mo* → Mo(s)", "times": "1/3", "reaction_energy_eV": {"rev-vdW-DF2": -0.52, "r²SCAN+rVV10": -0.58, "optB88-vdW": -0.5, "RPBE": -0.5}}]}, {"dose": "SiH4", "sum": "2/3 Mo(N(CH3)2)4* + 8/3 SiH4(g) + 1/3 C2* → 2/3 Mo(s) + 8/3 SiH3N(CH3)2(g) + 2/3 CH4(g)", "steps": [{"step": "Mo(N(CH3)2)4* → Mo(N(CH3)2)3* + N(CH3)2*", "times": "2/3", "values": "as above"}, {"step": "Mo(N(CH3)2)3* → Mo(N(CH3)2)2* + N(CH3)2*", "times": "2/3", "values": "as above"}, {"step": "Mo(N(CH3)2)2* → Mo(N(CH3)2)* + N(CH3)2*", "times": "2/3", "values": "as above"}, {"step": "Mo(N(CH3)2)* → Mo* + N(CH3)2*", "times": "2/3", "values": "as above"}, {"step": "SiH4(g) → SiH2* + 2 H*", "times": "8/3", "note": "No minimum was found for SiH4*, whose pieces stand for it.", "rev-vdW-DF2": [-3.66, 0.0, 5.2, 5.1, 5.1], "r²SCAN+rVV10": [-4.16, 0.0, 5.2, 5.1, 5.1], "optB88-vdW": [-3.45, 0.0, 5.2, 5.1, 5.1], "RPBE": [-3.06, 0.0, 5.2, 5.1, 5.1]}, {"step": "C2* → 2 C*", "times": "1/3", "rev-vdW-DF2": [0.3, 1.63, -3.6, -0.7, 1.4], "r²SCAN+rVV10": [0.34, 1.74, -4.8, -1.6, 0.6], "optB88-vdW": [0.32, 1.66, -3.9, -0.9, 1.2], "RPBE": [0.36, 1.64, -3.7, -0.7, 1.4], "bonds_at_the_saddle": "C–C 1.97 Å", "log10_prefactor": 13.6}, {"step": "SiH2* + H* → SiH3*", "times": "8/3", "rev-vdW-DF2": [0.46, 0.55, 7.3, 8.3, 9.0], "r²SCAN+rVV10": [0.52, 0.61, 6.6, 7.7, 8.5], "optB88-vdW": [0.45, 0.56, 7.1, 8.2, 8.9], "RPBE": [0.48, 0.58, 7.0, 8.0, 8.8], "bonds_at_the_saddle": "Si–H 2.03 Å", "log10_prefactor": 13.1}, {"step": "N(CH3)2* + SiH3* → SiH3N(CH3)2*", "times": "8/3", "rev-vdW-DF2": [1.05, 1.26, -0.9, 1.4, 3.0], "r²SCAN+rVV10": [1.16, 1.39, -2.3, 0.3, 2.0], "optB88-vdW": [1.08, 1.3, -1.2, 1.1, 2.8], "RPBE": [1.23, 1.41, -2.4, 0.1, 1.9], "bonds_at_the_saddle": "N–Si 2.42 Å", "log10_prefactor": 12.5}, {"step": "SiH3N(CH3)2* → SiH3N(CH3)2(g)", "times": "8/3", "rev-vdW-DF2": [2.99, 2.99, -13.0, -7.4, -3.5], "r²SCAN+rVV10": [3.34, 3.34, -16.7, -10.5, -6.2], "optB88-vdW": [2.79, 2.79, -10.9, -5.7, -2.1], "RPBE": [1.71, 1.71, 0.6, 3.8, 6.0], "log10_prefactor": 18.8}, {"step": "C* + H* → CH*", "times": "2/3", "values": "as above"}, {"step": "CH* + H* → CH2*", "times": "2/3", "values": "as above"}, {"step": "CH2* + H* → CH3*", "times": "2/3", "values": "as above"}, {"step": "CH3* + H* → CH4*", "times": "2/3", "values": "as above"}, {"step": "CH4* → CH4(g)", "times": "2/3", "values": "as above"}, {"step": "Mo* → Mo(s)", "times": "2/3", "values": "as above"}]}]}, "competing_reactions": {"fastest_steps_of_each_reactant_and_ligand": {"Mo(N(CH3)2)4*": [{"step": "Mo(N(CH3)2)4* → Mo(N(CH3)2)3* + N(CH3)2*", "values": "as above"}, {"step": "Mo(N(CH3)2)4* → Mo(CH3NCH2)(N(CH3)2)3* + H*", "rev-vdW-DF2": [-0.79, 0.48, 9.2, 9.8, 10.4], "r²SCAN+rVV10": [-0.91, 0.54, 8.6, 9.4, 10.0], "optB88-vdW": [-0.81, 0.52, 8.8, 9.5, 10.1], "RPBE": [-1.17, 0.57, 8.2, 9.1, 9.7], "bonds_at_the_saddle": "C–H 1.45 Å", "log10_prefactor": 14.1}, {"step": "Mo(N(CH3)2)4* + H* → Mo(N(CH3)2)3* + HN(CH3)2*", "note": "Its top isn't a converged saddle, but is held where a learned potential's was.", "rev-vdW-DF2": [-1.05, 0.9, 3.3, 5.0, 6.2], "r²SCAN+rVV10": [-1.07, 1.05, 1.8, 3.8, 5.2], "optB88-vdW": [-0.99, 0.86, 3.8, 5.4, 6.6], "RPBE": [-1.29, 0.81, 4.3, 5.8, 6.9], "log10_prefactor": 13.0}, {"step": "Mo(N(CH3)2)4* → Mo(N(CH3)2)4(g)", "rev-vdW-DF2": [4.31, 4.31, -23.7, -15.8, -10.2], "r²SCAN+rVV10": [4.8, 4.8, -28.9, -20.0, -13.8], "optB88-vdW": [4.26, 4.26, -23.2, -15.3, -9.8], "RPBE": [0.95, 0.95, 12.1, 13.1, 13.1], "log10_prefactor": 22.2}], "N(CH3)2*": [{"step": "N(CH3)2* → CH3NCH2* + H*", "values": "as above"}]}, "the_precursor_alone": {"about": "One dose and purge of the precursor on the clean face at 400 °C, in rev-vdW-DF2's simulation.", "gases_given_off_less_taken_up_per_nm2": {"H2(g)": 13, "N2(g)": 1.8, "Mo(N(CH3)2)4(g)": -1.1, "CH3NCH2(g)": 0.16}, "left_on_each_nm2": {"C*": 6.6, "C2*": 1.0, "N*": 0.73}, "one_of_its_routes": "Mo(N(CH3)2)4(g) → Mo(s) + 12 H2(g) + 2 N2(g) + 8 C*", "steps": [{"step": "Mo(N(CH3)2)4(g) → Mo(N(CH3)2)4*", "values": "as above"}, {"step": "Mo(N(CH3)2)4* → Mo(N(CH3)2)3* + N(CH3)2*", "values": "as above"}, {"step": "Mo(N(CH3)2)3* → Mo(N(CH3)2)2* + N(CH3)2*", "values": "as above"}, {"step": "Mo(N(CH3)2)2* → Mo(N(CH3)2)* + N(CH3)2*", "values": "as above"}, {"step": "Mo(N(CH3)2)* → Mo* + N(CH3)2*", "values": "as above"}, {"step": "N(CH3)2* → CH3NCH2* + H*", "times": "4", "values": "as above"}, {"step": "CH3NCH2* → CH3NCH* + H*", "times": "4", "values": "as above"}, {"step": "CH3NCH* → CH3NC* + H*", "times": "4", "values": "as above"}, {"step": "CH3NC* → CH3N* + C*", "times": "4", "values": "as above"}, {"step": "CH3N* → CH2N* + H*", "times": "4", "values": "as above"}, {"step": "CH2N* → HCN* + H*", "times": "4", "rev-vdW-DF2": [-0.39, 0.65, 7.8, 8.8, 9.5], "r²SCAN+rVV10": [-0.5, 0.7, 7.2, 8.3, 9.1], "optB88-vdW": [-0.4, 0.72, 7.1, 8.2, 9.0], "RPBE": [-0.55, 0.71, 7.2, 8.3, 9.1], "bonds_at_the_saddle": "C–H 1.57 Å", "log10_prefactor": 14.5}, {"step": "HCN* → CN* + H*", "times": "4", "rev-vdW-DF2": [-0.42, 0.55, 9.0, 9.8, 10.3], "r²SCAN+rVV10": [-0.51, 0.55, 9.0, 9.8, 10.3], "optB88-vdW": [-0.43, 0.61, 8.3, 9.2, 9.9], "RPBE": [-0.35, 0.68, 7.5, 8.6, 9.3], "bonds_at_the_saddle": "C–H 1.46 Å", "log10_prefactor": 14.6}, {"step": "CN* → C* + N*", "times": "4", "rev-vdW-DF2": [-0.22, 1.1, 1.3, 3.3, 4.7], "r²SCAN+rVV10": [-0.23, 1.22, 0.1, 2.3, 3.9], "optB88-vdW": [-0.23, 1.1, 1.4, 3.4, 4.8], "RPBE": [-0.24, 1.14, 1.0, 3.0, 4.5], "bonds_at_the_saddle": "C–N 2.05 Å", "log10_prefactor": 13.0}, {"step": "2 H* → H2*", "times": "12", "rev-vdW-DF2": [1.09, 1.13, 1.6, 3.8, 5.3], "r²SCAN+rVV10": [1.22, 1.23, 0.1, 2.6, 4.3], "optB88-vdW": [1.1, 1.15, 1.4, 3.6, 5.1], "RPBE": [1.1, 1.13, 1.5, 3.7, 5.2], "bonds_at_the_saddle": "H–H 1.11 Å", "log10_prefactor": 13.7}, {"step": "H2* → H2(g)", "times": "12", "rev-vdW-DF2": [0.44, 0.44, 10.3, 11.0, 11.5], "r²SCAN+rVV10": [0.57, 0.57, 8.9, 9.9, 10.5], "optB88-vdW": [0.41, 0.41, 10.6, 11.3, 11.8], "RPBE": [0.27, 0.27, 12.1, 12.5, 12.8], "log10_prefactor": 14.9}, {"step": "2 N* → N2*", "times": "2", "values": "as above"}, {"step": "N2* → N2(g)", "times": "2", "values": "as above"}, {"step": "Mo* → Mo(s)", "values": "as above"}]}, "by_thermodynamics": {"about": "Each reactant's most favourable overall reaction by itself or with the film, whatever its rate, among the calculated solids and this network's gases, by rev-vdW-DF2's free energy at 300 °C.", "Mo(N(CH3)2)4": {"reaction": "23 Mo(s) + Mo(N(CH3)2)4(g) → 8 Mo2C(s) + 4 Mo2N(s) + 12 H2(g)", "electronic energy, and free energy at 200, 300 and 400 °C with each gas at 1 bar, in eV": {"rev-vdW-DF2": [-6.61, -15.47, -16.73, -18.03], "r²SCAN+rVV10": [-4.98, -13.84, -15.09, -16.4], "optB88-vdW": [-6.14, -14.99, -16.25, -17.55], "RPBE": [-2.38, -11.24, -12.49, -13.79]}, "agreement": "The functionals agree on the sign at 300 °C, where they differ by up to 4.24 eV, or 28% of its mean size."}, "SiH4": {"reaction": "3 Mo(s) + SiH4(g) → Mo3Si(s) + 2 H2(g)", "electronic energy, and free energy at 200, 300 and 400 °C with each gas at 1 bar, in eV": {"rev-vdW-DF2": [-1.44, -1.94, -2.03, -2.13], "r²SCAN+rVV10": [-1.55, -2.05, -2.14, -2.23], "optB88-vdW": [-1.19, -1.69, -1.78, -1.88], "RPBE": [-1.24, -1.74, -1.83, -1.93]}, "agreement": "The functionals agree on the sign at 300 °C, where they differ by up to 0.36 eV, or 19% of its mean size."}}, "decomposition_in_the_gas": {"method": "Single points in Gaussian bases in our DFT code, on PBE0-D3(BJ) structures, for the single steps that a search with the learned potential OrbMol-v2 found likeliest. Saddles have transition-state theory's rates, and bonds that break without one a ceiling, from rejoining at every collision. The rates are for 10 Pa of the vapour in 100 Pa of N2, and are forward ones alone, so less is lost where the products rejoin. Surfaces, chains and routes of several steps aren't counted, and can be far faster. Against 5 measured rates of silanes' and aluminium alkyls' eliminations at high pressure, the rates were off by a mean factor of 18.1 in ωB97M-V, 19.8 in PBE0-D3(BJ) and 86.0 in r²SCAN-D4. As free-energy barriers, in ωB97M-V, 8 differences between them of over 0.2 eV (0.68 on average) were 29% off, and 100% had the right sign. So ωB97M-V missed our pass mark (tenfold, with differences under 50% off and 85% right in sign). No transition metal's rate was checked, nor the slowing at low pressure. These rates aren't in the simulation.", "Mo(N(CH3)2)4": {"fastest_at_400_°C": "Mo(N(CH3)2)4 → Mo(N(CH3)2)3(CH3N) + CH3", "log10 of a ceiling on the calculated channels' forward rate per second at 200, 300 and 400 °C": {"ωB97M-V": [-1.0, 2.5, 5.1], "PBE0-D3(BJ)": [0.7, 4.1, 6.2], "r²SCAN-D4": [4.8, 6.6, 6.8], "ωB97M(2)": [0.7, 4.1, 6.2]}}, "SiH4": {"fastest_at_400_°C": "SiH4 → SiH2 + H2", "doubts": ["This molecule is one of the check's. At 837 °C and high pressure, ωB97M-V's rate for single molecules is 7.4 times too slow."], "log10 of the calculated channels' forward rate per second at 200, 300 and 400 °C": {"ωB97M-V": [-13.9, -9.4, -6.3], "PBE0-D3(BJ)": [-14.8, -10.2, -6.9], "r²SCAN-D4": [-15.2, -10.5, -7.2], "ωB97M(2)": [-14.9, -10.2, -7.0], "CCSD(T)": [-14.4, -9.8, -6.7]}}}}, "simulated_growth": {"about": "Simulated every 25 °C. Growth is the metal's atoms a nm² in the last cycle, and counts from 0.15. It's unlimited, as in chemical vapour deposition, if it's over 30 or if a dose of the precursor by itself still deposits over a quarter as much after 200 to 1,900 s of it, on the shared steps, which lack any traps or routes that this cycle's add. That deposit may then still be changing, by tenfold or more. What one reactant deposits otherwise is named at about that share, and etching is a net loss of the metal. Such rates assume an endless supply of gas. Self-limited growth needn't be saturated, since the cycle may clear the residues that stop a reactant by itself. A window is where growth is self-limited, the metal's share of the deposit is within 9 at.% of the film's, the precursor doesn't go on depositing with its residues, and no foreign solid is named. One is named only if it's favoured at the end of every dose (in unlimited growth, of the precursor's), among the elements and the incomplete set of compounds, nearly all binary, that were calculated. The face also has to hold over one atom a nm² of each of its foreign elements, even if only in whole ligands, so a solid may be favoured within a window too. Of several, the one that gains most for each of its atoms is named, though another may be more stable. All four functionals put every checked deposition from a halide, a carbonyl or RuO4 too far uphill, by about half of its enthalpy's mean size, so a lack of growth, or etching, may be false even where they agree.", "doubt": "In the model all sites are alike, and each fragment and top has the best place that was found, so on this face every site can act as the step's edge, and the terraces have no paths of their own. The precursor's carbon has no sink in the model's main runs, so any that stays shuts the face, and limits the growth by assumption. A lack of deposition by the precursor alone, or a window's upper end, is therefore no sign that it's stable. In the other limit, if its carbon can also become graphite with no barrier, which may be too easy, the precursor alone first goes on depositing at 300 °C in rev-vdW-DF2. Only bare C atoms and chains become graphite, so any other fragments can jam the face, and delay that by over 100 K. Near or below the simulated amounts of C*, DFT's layers rebuild the face or react, so their saturation is unsure, and a real face may go on reacting.", "rev-vdW-DF2": {"outcomes": {"50 °C": "no growth of Mo, with solid MoSi2 favoured", "75 °C": "no growth of Mo, with solid SiC favoured", "100 to 125 °C": "no growth of Mo, with solid MoSi2 favoured", "150 to 175 °C": "no growth of Mo, with solid Si3N4 favoured", "200 to 575 °C": "no growth of Mo, with solid MoSi2 favoured", "600 to 650 °C": "no growth of Mo, with solid Si favoured"}, "°C": [100, 150, 200, 250, 300, 350, 400], "Mo in a cycle": [0, 0, 0, 0, 0, 0, 0], "Mo from the precursor alone, with no sink for its carbon": [0, 0, 0, 0, 0.0058, 0, 0], "Mo from the precursor alone, if its residues can form solids, and its carbon graphite, with no barrier": [0, 0, 0, 0.085, 0.35, 1.7, 6.3], "C left in broken ligands by its first dose": [8.8, 8.4, 7.7, 7.0, 6.6, 7.2, 8.6], "at_400_°C_where_the_cycles_give_no_growth": {"left_on_each_nm2": {"Si*": 16, "C*": 5.0, "C2*": 2.5}, "most_limiting_step": "Mo(N(CH3)2)4* → Mo(N(CH3)2)3* + N(CH3)2*, in the dose and purge of Mo(N(CH3)2)4. Its barrier on the bare face is 0.08 eV. Made ten times faster both ways, it raises the growth a few cycles later from 0.00038 to 0.0018, the most of 21 tried that pile up no residue. Over the last 20 of 200 more cycles the mean growth is 0.00037 with that haste, and 0.00016 without."}}, "r²SCAN+rVV10": {"outcomes": {"50 °C": "no growth of Mo, with solid SiC favoured", "75 to 100 °C": "no growth of Mo, with solid MoSi2 favoured", "125 to 150 °C": "no growth of Mo, with solid SiC favoured", "175 to 225 °C": "no growth of Mo, with solid Si3N4 favoured", "250 to 600 °C": "no growth of Mo, with solid MoSi2 favoured", "625 to 650 °C": "no growth of Mo, with solid Si favoured"}, "°C": [100, 150, 200, 250, 300, 350, 400], "Mo in a cycle": [0, 0, 0, 0, 0, 0, 0], "Mo from the precursor alone, with no sink for its carbon": [0, 0, 0, 0, 0, 0, 0], "Mo from the precursor alone, if its residues can form solids, and its carbon graphite, with no barrier": [0, 0, 0.0085, 0.013, 0.19, 0.8, 3.7], "C left in broken ligands by its first dose": [9.2, 9.1, 8.7, 7.8, 7.3, 6.9, 8.0], "at_400_°C_where_the_cycles_give_no_growth": {"left_on_each_nm2": {"Si*": 16, "C2*": 4.1, "C*": 2.3}, "most_limiting_step": "None was found within a few cycles, but making CH3NCH2* → CH3NCH2(g) ten times faster both ways helps later. Over the last 20 of 200 more cycles the mean growth is 0.00023 with that haste, and 0.00012 without. No other step was followed so long."}}, "optB88-vdW": {"outcomes": {"50 °C": "no growth of Mo, with solid Si3N4 favoured", "75 °C": "no growth of Mo, with solid SiC favoured", "100 to 200 °C": "no growth of Mo, with solid Si3N4 favoured", "225 to 650 °C": "no growth of Mo, with solid Si favoured"}, "°C": [100, 150, 200, 250, 300, 350, 400], "Mo in a cycle": [0, 0, 0, 0.007, 0, 0, 0], "Mo from the precursor alone, with no sink for its carbon": [0, 0, 0, 0, 0.016, 0.0066, 0], "Mo from the precursor alone, if its residues can form solids, and its carbon graphite, with no barrier": [0, 0.0097, 0, 0.044, 0.21, 1.2, 5.7], "C left in broken ligands by its first dose": [8.6, 8.3, 7.6, 6.7, 6.5, 6.7, 8.0], "at_400_°C_where_the_cycles_give_no_growth": {"left_on_each_nm2": {"Si*": 16, "C*": 4.8, "C2*": 2.8}, "most_limiting_step": "None was confirmed. Making Mo(N(CH3)2)4* → Mo(N(CH3)2)3* + N(CH3)2* ten times faster both ways raises the growth a few cycles later from 0.0023 to 0.01, the most of 17 tried that pile up no residue, but that gain fades. Over the last 20 of 200 more cycles the mean growth is 0.0013 with that haste, and 0.0007 without. No other step was followed so long."}}, "RPBE": {"outcomes": {"50 to 650 °C": "no growth of Mo, with solid MoSi2 favoured"}, "°C": [100, 150, 200, 250, 300, 350, 400], "Mo in a cycle": [0, 0, 0, 0, 0, 0, 0], "Mo from the precursor alone, with no sink for its carbon": [0, 0, 0, 0, 0, 0, 0], "Mo from the precursor alone, if its residues can form solids, and its carbon graphite, with no barrier": [0, 0, 0, 0, 0, 0, 0], "C left in broken ligands by its first dose": [5.4, 5.2, 4.9, 4.8, 4.6, 4.5, 4.4], "at_400_°C_where_the_cycles_give_no_growth": {"left_on_each_nm2": {"Si*": 16, "C*": 4.8, "N*": 2.3, "C2*": 0.19}, "most_limiting_step": "The face is still slowly filling with C, of which the doses remove less than they bring."}}, "rev-vdW-DF2, if every adsorbate crowds every other": {"50 to 100 °C": "no growth of Mo, with solid MoSi2 favoured; the precursor by itself deposits more if its residues can form Mo2C", "125 °C": "no growth of Mo, with solid MoSi2 favoured; the precursor by itself deposits more if its residues can form MoC", "150 to 250 °C": "no growth of Mo, with solid MoSi2 favoured; the precursor by itself deposits more if its residues can form Mo2C", "275 to 650 °C": "no growth of Mo, with solid MoSi2 favoured; the precursor by itself deposits more if its residues can form MoC"}}, "one_simulated_cycle": {"about": "Cycle 100 of rev-vdW-DF2's simulation at 400 °C, on each nm². Only the largest amounts are given.", "doses": [{"dose": "Mo(N(CH3)2)4", "gases_given_off_less_taken_up": {}, "left_after_its_purge": {"Si*": 16, "C*": 5.0, "C2*": 2.5}}, {"dose": "SiH4", "gases_given_off_less_taken_up": {}, "left_after_its_purge": {"Si*": 16, "C*": 5.0, "C2*": 2.5}}]}, "simulated_window_up_to_400_°C": {"rev-vdW-DF2": "none", "r²SCAN+rVV10": "none", "optB88-vdW": "none", "RPBE": "none", "agreement": "No functional has one.", "rev-vdW-DF2, if every adsorbate crowds every other": "none"}}